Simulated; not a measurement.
{"formula": "Mn3NiRh2As3", "space_group": "Amm2", "property": "magnetic ground state among collinear orders", "method": {"name": "r²SCAN", "program": "dft", "known_error": "On metals of V to Ni other than oxides and halides in our tests, it told rightly whether a magnet has a net moment or is an antiferromagnet in 82 of 96, made strong magnets' net moments 14% too large on average, and gave moments to 13 of 22 that have no magnetic order. Its competing phases and elements may have used any of our builds. Put on one zero, their energies agreed within 0.13 meV per atom in nine of ten, but about one magnetic run in fifty ended in another state."}, "notes": ["The moments are spins alone, and a site's is that within a sphere whose radius is about 0.4 of its atom's shortest bond.", "A label such as Mn1 counts that element's sites, in the structure's order.", "Plain r²SCAN's moments in the antiferromagnetic metals that we tested were about right where the measured ones are large, but 1 to 2 μB too high where those are about 2 μB or less. Plain r²SCAN also gives moments, small or large, to many metals that have no magnetic order.", "r²SCAN's large moments on Mn made several metals' volumes over 5% too large in our tests."], "caution": "Some of these results are doubtful; see the notes after them.", "structure": {"cell": {"a": 3.717, "b": 11.173, "c": 6.316}, "sites": [["Mn", "2a", 0, 0, 0], ["Mn", "4d", 0, 0.2058, 0.3797], ["Ni", "2b", 0.5, 0, 0.3323], ["Rh", "4e", 0.5, 0.1264, 0.7079], ["As", "2a", 0, 0, 0.572], ["As", "4e", 0.5, 0.1627, 0.092]], "relaxed_in": "r²SCAN", "starting_structure": "a calculated one, made by putting other elements into a structure from the Materials Project or the Crystallography Open Database and relaxing it with the learned potential PET-OMat"}, "values": {"magnetic_order": "antiferromagnetic", "kind_of_order_is_decided_in_this_method": true, "net_moment_μB_per_formula_unit": 0.0, "site_moments_μB": {"Mn1": [3.93, -3.93], "Mn2": [3.89, -3.89], "As1": [0.03, -0.03]}, "list_of_orders": [{"order": "parallel spins", "energy_meV_per_magnetic_atom": 0}, {"order": "the ground state's order (spins opposed in none of the Mn2–Mn2 pairs at 3.33 Å, none of the Mn1–Mn2 pairs at 3.35 Å and all of the Mn1–Mn1 pairs at 3.70 Å)", "energy_meV_per_magnetic_atom": 1.4}, {"order": "spins opposed in all of the Mn2–Mn2 pairs at 3.33 Å, none of the Mn1–Mn2 pairs at 3.35 Å and all of the Mn1–Mn1 pairs at 3.70 Å", "energy_meV_per_magnetic_atom": 7.4}]}, "ground_state": {"method": "r²SCAN", "program": "dft", "energy_above_hull_meV_per_atom": 11}, "notes_on_the_results": {"notes": ["By their coarse meshes of k-points, the list's energies can be several meV off.", "Spins are parallel out to 3.37 Å, and opposed in all of the Mn1–Mn1 pairs at 3.72 Å and in all of the Mn2–Mn2 pairs at 3.72 Å. The spins form alternating (100) layers, 3.7 Å apart.", "This is the lowest state found from ten collinear starts. The list's distances and energies, per Mn, are from rougher runs with fewer k-points, on the structure relaxed from parallel spins. With the two compared states relaxed and with the full k-points, this state lies 8.2 meV per Mn below parallel spins. The list leaves out further states, from +49 up."]}}